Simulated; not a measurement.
{"formula": "SrCaMgSbP", "space_group": "Cmc2_1", "property": "relaxed structure and formation energy", "method": {"name": "r²SCAN+rVV10", "program": "dft", "known_error": "On compounds with a large volume per atom in our tests, it missed measured formation enthalpies by 0.06 eV per atom and volumes by 1.7% on average. Its competing phases and elements may have used one too. Put on one zero, their energies agreed within 0.13 meV per atom in nine of ten, but about one magnetic run in fifty ended in another state."}, "notes": ["A learned potential took the relaxation's first steps, and DFT finished it. No distortion of lower symmetry was looked for, except any that an order of spins or orbitals brings, so the crystal may be unstable against one.", "The values with spin–orbit coupling rest on a further run, with no atom moved. All the others leave it out.", "The hull is built from a list of measured and predicted phases of these elements, in the same method. Most of those were relaxed by a learned potential and then loosely by DFT, which in a few left the potential's cell as it was.", "Our list of phases has no other structure of this formula, so none was compared.", "The gap in r²SCAN+rVV10 is typically 20 to 30% too narrow, by our tests."], "values": {"formation_energy_eV_per_atom": -1.185, "energy_above_hull_meV_per_atom": 15, "cohesive_energy_eV_per_atom": 3.65, "band_gap_eV": 1.2, "gap_is_direct": false, "least_direct_gap_eV": 1.36, "density_g_per_cm3": 3.57, "volume_Å3_per_atom": 28.32, "magnetic_order": "none", "formation_energy_with_spin_orbit_eV_per_atom": -1.185, "band_gap_with_spin_orbit_eV": 1.14, "least_direct_gap_with_spin_orbit_eV": 1.26, "dimensions_of_bonding": 3, "is_polar": true, "nearest_neighbours_Å": {"Mg–P": 2.58, "Ca–P": 2.85, "Mg–Sb": 2.91, "Sr–P": 3.06}, "neighbours": {"Sr": "3 P (1 at 3.06 and 2 at 3.10 Å) and 2 Sb at 3.38 Å [SrP₃, with angles of 91 and 117°]", "Ca": "1 P at 2.85 Å and 4 Sb (2 at 3.19 and 2 at 3.24 Å)", "Mg": "2 P at 2.58 Å (118° apart) and 2 Sb at 2.91 and 2.92 Å [MgP₂Sb₂ tetrahedron, angles 99 to 118°]", "Sb": "2 Mg at 2.91 and 2.92 Å, 4 Ca (2 at 3.19 and 2 at 3.24 Å) and 2 Sr at 3.38 Å", "P": "2 Mg at 2.58 Å (118° apart), 1 Ca at 2.85 Å and 3 Sr (1 at 3.06 and 2 at 3.10 Å)"}, "shortest_distances_of_other_pairs_Å": {"Ca–Mg": 3.4, "Sr–Mg": 3.51}, "lowest_mixture_of_other_formulas": [{"formula": "SrCa2Sb2", "space_group": "P-3m1", "share_of_atoms": 0.5, "formation_energy_eV_per_atom": -1.244, "structure_is_by_analogy": true}, {"formula": "SrMg2P2", "space_group": "P-3m1", "share_of_atoms": 0.5, "formation_energy_eV_per_atom": -1.156, "structure_is_by_analogy": true}], "energy_above_that_mixture_meV_per_atom": 15}, "structure": {"cell": {"a": 4.42, "b": 16.774, "c": 7.64}, "sites": [["Sr", "4a", 0, 0.2158, 0], ["Ca", "4a", 0, 0.0372, 0.3718], ["Mg", "4a", 0, 0.4034, 0.2028], ["Sb", "4a", 0, 0.4323, 0.5782], ["P", "4a", 0, 0.1656, 0.6154]], "relaxed_in": "r²SCAN+rVV10", "before_relaxation": {"source": "a calculated one from the Open Quantum Materials Database", "space_group": "Cmc2_1", "cell": {"a": 4.435, "b": 16.906, "c": 7.698}, "sites": [["Sr", "4a", 0, 0.2159, 0], ["Ca", "4a", 0, 0.0376, 0.376], ["Mg", "4a", 0, 0.4026, 0.2062], ["Sb", "4a", 0, 0.4322, 0.5815], ["P", "4a", 0, 0.1666, 0.6169]]}}, "notes_on_the_results": {"notes": ["Through its 3 P, Sr shares corners with 6 Sr (Sr–P–Sr 91 to 96°). That count leaves out Ca, Mg and Sb.", "The formation energy is relative to fcc Sr (ferromagnetic in r²SCAN+rVV10, unlike the real metal; the moments lower that metal by about 8 meV per Sr atom), fcc Ca, hcp Mg, rhombohedral Sb and black P (measured enthalpies usually start from red P or else from white P, which lies higher).", "No moments survive from a start with parallel spins.", "The band gap is indirect, from Γ to the zone-boundary point k = (0, 1, 0). The least direct gap lies at the zone-boundary point k = (0, 1, 0). Here k is in the reciprocal axes of the conventional cell."]}, "run_times": {"relaxation_and_ground_state": ["The learned potential PET-MAD, first guess at the structure, which DFT may not use (10 atoms): 13 s on 4 vCPUs (AMD EPYC).", "r²SCAN+rVV10 single point, 3 runs (10 atoms): from 9 s (24 k-points) to 27 s (45 k-points, spin-polarised) on 4 vCPUs (AMD EPYC), summing to 58 s.", "r²SCAN+rVV10 relaxation (10 atoms, 45 k-points, 5 steps): 21 s on 4 vCPUs (AMD EPYC).", "r²SCAN+rVV10 single point with band energies (10 atoms, 45 k-points, bands at 62 k-points): 12 s on 16 vCPUs (AMD EPYC).", "r²SCAN+rVV10 single point with band energies (10 atoms, 45 k-points, bands at 8 k-points): 17 s on 4 vCPUs (AMD EPYC).", "r²SCAN+rVV10+SOC single point with band energies (10 atoms, 24 k-points, bands at 11 k-points): 15 s on 16 vCPUs (AMD EPYC).", "Together these used 14 vCPU-minutes."]}}